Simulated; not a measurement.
{"formula": "Li2YTl", "space_group": "Fm-3m", "property": "optical response and colour of a metal", "method": {"name": "r²SCAN", "program": "dft", "known_error": "In our tests on 21 metals, its reflectance near 633 nm missed the measured one by 4 percentage points in the median, but by 19 to 28 in copper, TiN and AuAl₂, and in an earlier test by 38 in VN."}, "notes": ["The spectrum is that of independent particles, without local fields or spin–orbit coupling. The free electrons' damping isn't calculated, but taken as 0.1 eV. The transitions between bands are smeared by 0.1 eV, and their lifetimes, which would smooth peaks and dips, are left out.", "A reflectance is a flat surface's at normal incidence, and the colour is that of its mirror reflection in daylight. They and ε are means over polarisations. The film is free-standing and has that mean ε, and the sunlight is AM1.5G. The sphere is far smaller than the wavelength, and a value for a range is a mean over photon energy. The dip is the lowest clear local minimum from 390 to 750 nm, and its place is only rough.", "The lowest plasmon is taken as the first energy at which ε₁ rises through zero with an ε₂ under 2, or under 5 if that zero is sharp. The strongest peak of energy loss can lie far higher. Over 8 eV ε₁ often grazes zero, so the plasmon can be many eV wide, and another zero could have counted. Its energy hasn't been tested against measurement."], "values": {"unscreened_plasma_energy_of_free_electrons_eV": 1.9, "lowest_plasmon_eV": 8.75, "interband_onset_eV": null, "reflectance_percent": {"450 nm": 47, "550 nm": 45, "633 nm": 45, "650 nm": 45}, "permittivity_at_633_nm": {"ε1": 8.4, "ε2": 16}, "dip_in_reflectance": {"wavelength_nm": 580, "reflectance_percent": 44}, "interband_ε2": {"0.5 eV": 21, "0.75 eV": 18, "1 eV": 21, "1.25 eV": 19, "1.5 eV": 17, "2 eV": 16, "3 eV": 24, "5 eV": 16}, "colour_CIELAB": {"L*": 73, "a*": 0, "b*": -3, "C*": 3}, "sunlight_absorbed_by_an_opaque_piece_percent": 52, "daylight_through_a_10_nm_film_percent": 26, "absorption_of_a_small_sphere_in_water_um2_per_um3": {"400 to 700 nm": 11, "700 to 1350 nm": 5.0}, "mean_interband_ε2_from_800_to_2500_nm": 19}, "structure": {"cell": {"a": 6.816}, "sites": [["Li", "8c", 0.25, 0.25, 0.25], ["Y", "4a", 0, 0, 0], ["Tl", "4b", 0.5, 0.5, 0.5]], "relaxed_in": "r²SCAN", "starting_structure": "a calculated one from the Open Quantum Materials Database"}, "ground_state": {"method": "r²SCAN", "program": "dft", "energy_above_hull_meV_per_atom": 0, "magnetic_order": "none"}, "notes_on_the_results": {"notes": ["The mean ε₁ first rises through zero at 0.37 eV, but with an ε₂ of 32 that is too damped to count as a plasmon. The lowest zero that is sharp, or has little loss, is the plasmon at 8.75 eV.", "Up to 8 eV, the mean ε₂ of the transitions between bands has local peaks of 24 at 3.0 eV, 19 at 4.9 eV and 2.3 at 6.2 eV. It is already over 1 at 0.3 eV, the lowest energy that is looked at, so no onset is given. A clear window, in which it stays under 1 just above the plasmon, is looked for only where the plasmon lies under 5 eV.", "Between 0.5 and 5 eV, a small sphere of it in water absorbs with its most prominent peak at 4.33 eV, where its cross-section for each volume is 69 μm² per μm³ and ε is −1.7 + 6.2i. The sphere's plasmon needs ε₁ near −3.5 and a small ε₂."]}, "run_times": {"this_property": ["r²SCAN single point with independent-particle optics (4 atoms, 9×9×9 k-mesh, 45 bands, k·p interpolation between the k-points): 16 s on 4 vCPUs (Intel Xeon)."]}}